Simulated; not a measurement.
{"formula": "BaPd6As4", "space_group": "P-6m2", "property": "relaxed structure and formation energy", "method": {"name": "r²SCAN", "program": "dft", "known_error": "On compounds other than oxides and halides in our tests, it missed measured formation enthalpies by 0.06 eV per atom and volumes by 1.6% on average. Its competing phases and elements may have used any of our builds. Put on one zero, their energies agreed within 0.13 meV per atom in nine of ten, but about one magnetic run in fifty ended in another state."}, "notes": ["A learned potential took the relaxation's first steps, and DFT finished it. No distortion of lower symmetry was looked for, except any that an order of spins or orbitals brings, so the crystal may be unstable against one.", "The hull is built from a list of measured and predicted phases of these elements, in the same method. Most of those were relaxed by a learned potential and then loosely by DFT, which in a few left the potential's cell as it was.", "In our tests the cohesive energies of 22 transition metals missed by 0.4 eV per atom on average, and a compound carries its elements' errors in proportion.", "The states at the Fermi level are averaged over about 0.1 eV.", "A label such as Pd1 counts that element's sites, in the structure's order.", "The formation energy is relative to bcc Ba, fcc Pd (ferromagnetic in r²SCAN, unlike the real metal; the moments lower that metal by about 10 meV per Pd atom) and black As (not its usual form).", "Our list of phases has no other structure of this formula, so none was compared."], "structure": {"cell": {"a": 7.361, "c": 4.152}, "sites": [["Ba", "1a", 0, 0, 0], ["Pd", "3j", 0.5375, 0.4625, 0], ["Pd", "3k", 0.2037, 0.7963, 0.5], ["As", "1c", "1/3", "2/3", 0], ["As", "3k", 0.8064, 0.1936, 0.5]], "relaxed_in": "r²SCAN", "before_relaxation": {"source": "a calculated one from the Alexandria database", "space_group": "P-6m2", "cell": {"a": 7.411, "c": 4.2}, "sites": [["Ba", "1a", 0, 0, 0], ["Pd", "3j", 0.5362, 0.4638, 0], ["Pd", "3k", 0.2031, 0.7969, 0.5], ["As", "1c", "1/3", "2/3", 0], ["As", "3k", 0.8052, 0.1948, 0.5]]}}, "values": {"formation_energy_eV_per_atom": -0.514, "energy_above_hull_meV_per_atom": 104, "cohesive_energy_eV_per_atom": 3.98, "band_gap_eV": 0.0, "states_at_fermi_level_per_eV_per_atom": 0.57, "unenhanced_sommerfeld_coefficient_mJ_per_K2_per_mol_of_atoms": 1.35, "density_g_per_cm3": 9.17, "volume_Å3_per_atom": 17.71, "magnetic_order": "none", "dimensions_of_bonding": 3, "is_polar": false, "nearest_neighbours_Å": {"Pd–As": 2.54, "Ba–As": 3.23}, "neighbours": {"Ba": "6 As at 3.23 Å [BaAs₆ trigonal prism]", "Pd1": "5 As (1 at 2.60 and 4 at 2.69 Å) and 6 Pd (2 at 2.85 and 4 at 3.08 Å)", "Pd2": "4 As (2 at 2.54 and 2 at 2.65 Å) and 6 Pd (2 at 2.86 and 4 at 3.08 Å) [PdAs₄ tetrahedron, angles 103 to 115°]", "As1": "9 Pd (3 at 2.60 and 6 at 2.65 Å)", "As2": "6 Pd (2 at 2.54 and 4 at 2.69 Å) and 2 Ba at 3.23 Å"}, "shortest_distances_of_other_pairs_Å": {"Ba–Pd": 3.32}, "lowest_mixture_of_other_formulas": [{"formula": "BaPd5As3", "space_group": "Cmcm", "share_of_atoms": 0.682, "formation_energy_eV_per_atom": -0.675, "structure_is_from": "Alexandria"}, {"formula": "BaPd4As6", "space_group": "C2/c", "share_of_atoms": 0.167, "formation_energy_eV_per_atom": -0.605, "structure_is_by_analogy": true}, {"formula": "Pd7As3", "space_group": "R-3", "share_of_atoms": 0.151, "formation_energy_eV_per_atom": -0.376, "structure_is_by_analogy": true}], "energy_above_that_mixture_meV_per_atom": 104}, "notes_on_the_results": {"notes": ["Through its 6 As, Ba shares faces with 2 Ba, edges with 12 Pd, and corners with 12 Pd. Through its 5 As, Pd1 shares edges with 2 Ba and 8 Pd, and corners with 4 Ba and 12 Pd (Pd–As–Pd 120 to 138°). Through its 4 As, Pd2 shares edges with 2 Ba and 6 Pd, and corners with 14 Pd (Pd–As–Pd 103 to 144°).", "No lower state came from starting with parallel spins."]}, "run_times": {"relaxation_and_ground_state": ["The learned potential PET-MAD, first guess at the structure, which DFT may not use (11 atoms): 14 s on 4 vCPUs (AMD EPYC).", "r²SCAN single point, 5 runs (11 atoms): from 17 s (225 k-points, light settings) to 47 s (588 k-points) on 4 vCPUs (Intel Xeon), summing to 2.6 min.", "r²SCAN relaxation (11 atoms, 225 k-points, 5 steps): 36 s on 4 vCPUs (Intel Xeon).", "r²SCAN relaxation (11 atoms, 588 k-points, 4 steps): 19 s on 16 vCPUs (Intel Xeon).", "r²SCAN single point with band energies (11 atoms, 270 k-points, bands at 120 k-points): 26 s on 16 vCPUs (Intel Xeon).", "Together these used 26 vCPU-minutes."]}}